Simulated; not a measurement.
{"formula": "Cu2ZnSiSe2S2", "space_group": "Fmm2", "property": "surface energy and band edges", "of": {"face": "(0 1 0)", "termination": "half a plane of Cu, with Se at 0.10 Å beneath it as cut"}, "method": {"name": "r²SCAN on a slab, with HSE06 for the band edges that are marked so", "program": "dft", "known_error": "In our tests on ten faces, ionisation energies were on average 0.4 eV off in HSE06 and 0.8 in r²SCAN, and up to 1.1 and 1.7 too low (MgO), and seven faces' affinities 0.3 and 0.4 eV off on average, and up to 0.9 and 1.2; the surface energy is untested."}, "notes": ["The cut leaves half of one plane on each side, and a face that ends in a whole plane can have very different values.", "The cut breaks 4.9 Cu–S (2.27 Å), 4.9 Cu–Se (2.41 Å) and 4.9 Zn–Se (2.45 Å) bonds per nm², for the two new faces together.", "The slab is bare and stoichiometric. A learned potential (PET-OMat) chose its cut and starting positions, from which r²SCAN relaxed it, with its middle held. A reconstruction may have been missed.", "The remaining notes are on the crystal's structure and ground state.", "r²SCAN puts Cu's and Ag's filled d levels too high, so such a compound's gap is typically 0.6 to 1.1 eV too narrow, and can close."], "caution": "Some of these results are doubtful; see the notes after them.", "structure": {"cell": {"a": 7.535, "b": 7.652, "c": 10.792}, "sites": [["Cu", "8b", 0.25, 0.25, 0], ["Zn", "4a", 0, 0, 0.2303], ["Si", "4a", 0, 0, 0.7315], ["Se", "8c", 0, 0.2376, 0.8604], ["S", "8d", 0.232, 0, 0.6124]], "relaxed_in": "r²SCAN", "starting_structure": "a calculated one from the Open Quantum Materials Database", "slab": {"atoms": 40, "thickness_A": 19.1, "surface_cell": {"a": 6.58, "b": 6.58, "gamma": 110.2}}}, "values": {"surface_energy_J_per_m2": 0.61, "ionisation_energy_eV": 5.42, "electron_affinity_eV": 4.21, "ionisation_energy_hse06_eV": 6.0, "electron_affinity_hse06_eV": 4.02, "gap_at_face_eV": 1.21, "tensile_surface_stress_averaged_over_directions_N_per_m": 0.4, "outer_atoms_move_out_from_slab_middle_A": {"Cu": -0.7}}, "ground_state": {"method": "r²SCAN", "program": "dft", "energy_above_hull_meV_per_atom": 14, "magnetic_order": "none"}, "notes_on_the_results": {"notes": ["Another cut of this face, which the learned potential puts about as low or lower, wasn't calculated to the end or failed a check."]}, "run_times": {"this_property": ["The learned potential PET-OMat, first guess at the structure, which DFT may not use (8 atoms): 9 s on 4 vCPUs (AMD EPYC).", "The learned potential PET-OMat, screening and relaxations of candidate slabs, 4 runs (at most 128 atoms): from 57 s (1 face) to 4.2 min (13 faces) on 16 vCPUs, summing to 7.5 min.", "r²SCAN single point, 7 runs: from 19 s (32 atoms, 16 k-points, cell with vacuum) to 7.2 min (80 atoms, 54 k-points, cell with vacuum) on 16 vCPUs (AMD EPYC), summing to 13 min.", "r²SCAN single point, 4 runs: from 19 s (8 atoms, 80 k-points) to 68 s (24 atoms, 16 k-points, cell with vacuum) on 4 vCPUs (AMD EPYC), summing to 2.5 min.", "r²SCAN relaxation in a fixed cell, 4 runs (6 k-points, cell with vacuum): from 24 s (32 atoms, 6 steps) to 96 s (80 atoms, 6 steps) on 16 vCPUs (AMD EPYC), summing to 3.3 min.", "r²SCAN single point, 12 runs: from 17 s (32 atoms, 8 k-points, cell with vacuum) to 6.5 min (96 atoms, 36 k-points, cell with vacuum) on 16 vCPUs (AMD EPYC), summing to 16 min.", "r²SCAN single point, 5 runs: from 7 s (8 atoms, 72 k-points) to 29 s (8 atoms, 216 k-points) on 4 vCPUs (AMD EPYC), summing to 80 s.", "r²SCAN single point with band energies, 3 runs (cell with vacuum): from 60 s (40 atoms, 16 k-points, bands at 20 k-points) to 2.8 min (80 atoms, 8 k-points, bands at 17 k-points) on 16 vCPUs (AMD EPYC), summing to 5.2 min.", "HSE06 single point with band energies (8 atoms, 5×5×5 k-mesh, bands at 3 k-points): 40 s on 16 vCPUs (AMD EPYC).", "r²SCAN single point with band energies, 2 runs (8 atoms, bands at 1 k-point): 12 s (4×4×4 k-mesh) and 18 s (5×5×5 k-mesh) on 4 vCPUs (AMD EPYC).", "HSE06 single point, 3 runs (cell with vacuum): from 22 s (24 atoms, 4 k-points) to 98 s (48 atoms, 4 k-points) on 16 vCPUs (AMD EPYC), summing to 3.3 min.", "r²SCAN relaxation in a fixed cell, 2 runs (9 k-points, cell with vacuum): 24 s (24 atoms, 5 steps) and 42 s (40 atoms, 6 steps) on 16 vCPUs (AMD EPYC).", "Together these used 14 vCPU-hours.", "These runs were for 6 cuts of its faces together."]}}